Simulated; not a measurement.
{"formula": "Nb2O5", "space_group": "P1", "property": "point defect", "of": {"defect": "O vacancy", "site": ["O", "1a", 0.8555, 0.3051, 0.4093]}, "method": {"name": "r²SCAN supercell at one k-point, searched from several starting structures in PBEsol, relaxed in VASP, given its energies by single points in our DFT code, corrected for its size, and set against HSE06's band edges", "program": "VASP 6.6.1 for the supercells' structures, with our DFT code for their energies, our DFT code for the band edges and the permittivity, and pydefect 0.10.1 for the correction", "known_error": "Seven anion vacancies' levels were 0.6 eV from measured ones on average; formation energies were 0.5 eV off for Schottky and Frenkel pairs, nearly all in halides, and a like calculation of neutral oxygen vacancies was 0.8 eV off. All those tests but the oxygen vacancies' had VASP's energies for the supercells, and not our DFT code's. The cells weren't relaxed again in our DFT code, which would usually change the energies only slightly. A capture's relaxation and emission peak are more sensitive to that."}, "notes": ["In such a compound of Nb, HSE06's gap may be too wide as well as too narrow, and the levels' depths err with it. The edges' error also passes into the formation energies of charged states, and of those with a shallow or localised carrier.", "The remaining notes are on the crystal's structure and ground state.", "The gap in r²SCAN is typically 20 to 30% too narrow, by our tests."], "caution": "Some of these results are doubtful; see the notes after them.", "structure": {"cell": {"a": 3.809, "b": 14.487, "c": 15.202, "alpha": 104.89, "beta": 97.24, "gamma": 97.51}, "sites": [["Nb", "1a", 0, 0, 0], ["Nb", "1a", 0.008, 0.8072, 0.262], ["Nb", "1a", 0.0754, 0.6235, 0.5349], ["Nb", "1a", 0.1689, 0.0757, 0.2613], ["Nb", "1a", 0.2097, 0.8895, 0.5351], ["Nb", "1a", 0.3432, 0.1587, 0.5313], ["Nb", "1a", 0.423, 0.1159, 0.7341], ["Nb", "1a", 0.5553, 0.3851, 0.7303], ["Nb", "1a", 0.6019, 0.1988, 0.0042], ["Nb", "1a", 0.688, 0.651, 0.7304], ["Nb", "1a", 0.7101, 0.4674, 0.0036], ["Nb", "1a", 0.768, 0.2745, 0.2655], ["Nb", "1a", 0.8255, 0.9214, 0.733], ["Nb", "1a", 0.8357, 0.7285, -0.0005], ["Nb", "1a", 0.928, 0.5461, 0.266], ["Nb", "1a", 0.9405, 0.3532, 0.5325], ["O", "1a", 0.0117, 0.481, 0.5476], ["O", "1a", 0.0267, 0.3696, 0.6881], ["O", "1a", 0.0755, 0.1592, 0.9925], ["O", "1a", 0.0913, 0.0523, 0.1314], ["O", "1a", 0.1092, 0.9524, 0.2643], ["O", "1a", 0.1387, 0.871, 0.4155], ["O", "1a", 0.1511, 0.7612, 0.5462], ["O", "1a", 0.1703, 0.6519, 0.6942], ["O", "1a", 0.2131, 0.4517, 0.9858], ["O", "1a", 0.2555, 0.2392, 0.2746], ["O", "1a", 0.2619, 0.1178, 0.4089], ["O", "1a", 0.3082, 0.0476, 0.5731], ["O", "1a", 0.3274, 0.9517, 0.7067], ["O", "1a", 0.3563, 0.7397, 0.9881], ["O", "1a", 0.4061, 0.5345, 0.2771], ["O", "1a", 0.4386, 0.3228, 0.5587], ["O", "1a", 0.4579, 0.227, 0.6925], ["O", "1a", 0.5049, 0.1567, 0.8565], ["O", "1a", 0.5127, 0.0353, 0.9908], ["O", "1a", 0.5456, 0.8228, 0.2799], ["O", "1a", 0.5936, 0.6226, 0.571], ["O", "1a", 0.614, 0.5133, 0.7192], ["O", "1a", 0.6228, 0.4037, 0.85], ["O", "1a", 0.6622, 0.3221, 1.0011], ["O", "1a", 0.677, 0.2222, 0.134], ["O", "1a", 0.6936, 0.1153, 0.273], ["O", "1a", 0.7388, 0.905, 0.5773], ["O", "1a", 0.7534, 0.7935, 0.7177], ["O", "1a", 0.7692, 0.695, 0.8523], ["O", "1a", 0.7851, 0.5934, 0.9846], ["O", "1a", 0.8139, 0.5069, 0.1333], ["O", "1a", 0.8325, 0.3995, 0.2702], ["O", "1a", 0.8555, 0.3051, 0.4093], ["O", "1a", 0.869, 0.1975, 0.5442], ["O", "1a", 0.8972, 0.0771, 0.7213], ["O", "1a", 0.9118, 0.9694, 0.8561], ["O", "1a", 0.9329, 0.8749, 0.9952], ["O", "1a", 0.9397, 0.7677, 0.1322], ["O", "1a", 0.9814, 0.6812, 0.2809], ["O", "1a", 0.9927, 0.5796, 0.4129]], "relaxed_in": "r²SCAN", "starting_structure": "a calculated one from the Materials Project"}, "values": {"host_band_gap_eV": 3.05, "stable_charges": [2, 1, 0], "further_charges_may_be_stable": true, "transition_levels": [{"charges": "+2/+1", "above_valence_band_eV": 2.36, "below_conduction_band_eV": 0.69, "kind": "electron localised at the defect"}, {"charges": "+1/0", "above_valence_band_eV": null, "below_conduction_band_eV": null}], "formation_energy_with_fermi_level_at_valence_band_top_eV": {"+2": -3.4, "+1": -1.04, "0": null}, "formation_energy_with_fermi_level_in_mid_gap_eV": -0.35, "growth_for_these_energies": {"favours_the_defect": "most", "chemical_potentials_from_elements_at_0_K_eV": {"O": -3.02}, "in_equilibrium_with": ["solid Nb₁₂O₂₉ from the Materials Project"]}, "opposite_growth": {"chemical_potentials_from_elements_at_0_K_eV": {"O": -1.1}, "in_equilibrium_with": ["O₂ gas at 1000 K and 1 bar"], "adds_to_formation_energy_eV": 1.92}, "unpaired_electrons": {"+2": 0, "+1": 1}, "capture_of_a_carrier": {"charge_before": 1, "captures": "hole", "zero_phonon_line_eV": 2.36, "relaxation_energy_eV": 0.89, "mean_phonon_energy_meV": 80, "huang_rhys_factor": 11.1, "classical_barrier_to_nonradiative_capture_eV": 0.6, "emission_peak_if_radiative_eV": 1.47, "emission_width_at_300_K_eV": 0.66}}, "ground_state": {"method": "r²SCAN", "program": "our DFT code", "energy_above_hull_meV_per_atom": 0, "magnetic_order": "none"}, "notes_on_the_results": {"notes": ["Charges from +2 to 0 were calculated, in a supercell of 168 atoms whose images lie 11.4 Å apart. There, at one mean-value k-point, away from Γ, VASP relaxed nine defect structures with PBEsol, and then, with r²SCAN, the best at each charge that the defect held. A relaxation stops, often at its first step in the second functional, once it is predicted to gain under 4 meV more in the first or 8 meV in the second, and that gain is counted. One that runs out of steps may have up to 50 meV left. The size correction (after Kumagai and Oba) uses a static permittivity of 25 to 42 by axis. Of three sites it is on the one that is lowest at a charge of +2, by 0.46 and 3.06 eV in PBEsol. Its other charges were started only there, and on another site its levels may differ. Of the 40 sites that O has, only three were calculated.", "Aligned by the mean electrostatic potential, HSE06's valence-band top lies 0.64 eV below r²SCAN's, and its conduction-band bottom 0.26 eV above r²SCAN's, whose gap is 2.15 eV with the supercell's settings. Unless it is said below, a deep level stays put while those edges move, so its depth changes by that edge's shift.", "The formation energies and levels are from single points in our DFT code with r²SCAN, at the same k-point, on the structures that VASP relaxed: the perfect cell's and the defect's at charges of +2, +1 and 0, and also as the trapped electron distorts it. The elements' energies are our DFT code's too, as the chemical potentials are. The structures, the spins, the orbitals that decide which states count, the band masses and the relaxation that follows a capture are VASP's. So are r²SCAN's own gap and band edges above, and the energy by which the perfect crystal traps a carrier, which therefore compares only roughly with the energies here.", "At the level (+2/+1) the electron is localised on a single Nb (one with 5 O neighbours). Its energy is taken from the orbital that it fills, in the distorted cell with that orbital empty, since r²SCAN would spread it out, and moves with the conduction-band bottom from r²SCAN to HSE06. The level (+1/0) isn't given: a further electron may well be held like the one before it, but this method can't show how deeply. It isn't known whether the defect can turn negative.", "At a charge of +2, its 2 nearest Nb (at first 1.79 to 2.09 Å away) move by 0.2 to 0.4 Å outwards. At a charge of +1 the defect has the localised electron. 79% of its orbital is on one Nb. The Nb's 5 bonds to O, of 1.78 to 2.15 Å, lengthen by between 0.00 and 0.11 Å.", "At a charge of +1 the defect can capture a hole from the valence-band top, which frees 2.36 eV. The atoms then move, by 2.6 amu^½ Å in mass-weighted distance, and give 0.89 eV to phonons, so the emission peaks at 1.47 eV. Of that relaxation, 0.24 eV is the correction for the cell's size, mostly for the ions' polarisation beyond it. The motion and its forces are only those within the cell. By the forces that set off that motion, the phonons' mean energy is 80 meV, and so the Huang–Rhys factor is 11. That makes the band 0.63 eV wide at half its height in the cold, and 0.66 eV at 300 K. The two states' parabolas cross 0.60 eV up, which is the classical barrier to capture without light. Any error in HSE06's gap passes into these energies. Stiff modes rule the phonons' mean energy, so the Huang–Rhys factor is a lower bound. The hole is taken from its band's edge, though by this method it first traps itself in this crystal, by 0.73 eV, which would lower the zero-phonon line by as much. In our tests in GaN, this method's emission peaks were 0.15 to 0.9 eV too low.", "These further numbers aren't settled. By r²SCAN's own states, at +2, +1 and 0, without the trapped one, (+1/0) lies 0.77 eV inside the conduction band.", "These numbers aren't settled, and are only for information. With the Fermi level at the valence-band top, the formation energy came out at 2.00 eV or less at a charge of 0. A bound isn't a run's energy, but that of the next charge with a weakly bound carrier added.", "O₂ is taken as no richer than at 1000 K and 1 bar, and all else is at 0 K. With the Fermi level less than 1.70 eV above the valence-band top its energy is below zero, so it would form until it had pushed the Fermi level back.", "Another form of this crystal is 4 meV per atom lower, so this one may be unstable to a distortion that this supercell can't hold."]}, "run_times": {"this_property": ["Our DFT code, r²SCAN single point, 2 runs (56 atoms): 33 s (16 k-points) and 87 s (56 k-points) on 16 vCPUs (Intel Xeon).", "Our DFT code, HSE06 single point with band energies (56 atoms, 10 k-points, bands at 3 k-points): 11 min on 32 vCPUs (Intel Xeon).", "Our DFT code, r²SCAN single point with band energies (56 atoms, 24 k-points, bands at 4 k-points): 13 s on 16 vCPUs (AMD EPYC).", "Our DFT code, r²SCAN DFPT Γ-point phonons, permittivity and Born charges with their ground state (56 atoms, 24 k-points, further k-points of its own for the field's response): 20 min on 16 vCPUs (AMD EPYC).", "pydefect, finite-size charge corrections, 12 runs: 2 to 6 s each on 4 vCPUs (AMD EPYC), summing to 39 s.", "Our DFT code, r²SCAN single point, 5 runs (1 k-point): from 1.7 min (167 atoms, charged cell) to 4.4 min (167 atoms, spin-polarised, charged cell) on 4 vCPUs (Intel Xeon), summing to 13 min.", "Our DFT code, r²SCAN single point with band energies (56 atoms, 24 k-points, bands at 13 k-points): 4.7 min on 4 vCPUs (Intel Xeon).", "Its runs, timed or not, include those on the perfect crystal, and any on an element, but not those behind its hull of competing phases."]}}